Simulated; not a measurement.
{"formula": "FrGd2F7", "space_group": "Cmmm", "property": "Mössbauer parameters", "of": {"nucleus": "155Gd"}, "method": {"name": "r²SCAN", "program": "dft", "known_error": "In our tests its isomer shifts missed 17 measured ones by 0.02 mm/s on average, of a range of 0.7."}, "notes": ["The parameters are for atoms at rest. Velocities are for the γ ray of 86.5 keV. The coupling is eQVzz, for the ground level's tabulated quadrupole moment Q of +1270 mb (Stone, IAEA, INDC(NDS)-0833, 2021).", "The isomer shift is against a source in SmPd₃, from the density at the nucleus by a straight line that is fitted to the measured shifts of 17 sites. Thirteen of those sites are in closely related silicides, and none is in an oxide. In our tests on three metals, Vzz was 0.4 to 1.6 times the measured one.", "Spin–orbit coupling is left out, which can move the gradients at and beside Gd. In our tests it moved some heavy elements' by next to nothing, and Bi's in Bi₂Se₃ by over half.", "The gradients are those of the magnetic state, whose order, uneven filling of the orbitals or slight distortion can give a site a gradient or an asymmetry that the structure's symmetry forbids.", "The remaining notes are on the crystal's structure and ground state.", "Nearly all the compounds of Fr from which the hull is built are copies of like elements' compounds, so a missing competing phase is likelier than usual.", "The gap of a halide in r²SCAN is typically 25 to 35% too narrow, by our tests.", "With spin–orbit coupling a gap in r²SCAN is usually too narrow, so it needn't be nearer the real one than the gap without.", "r²SCAN can choose the wrong magnetic order, or give one to a crystal that really has none."], "caution": "The crystal's structure or ground state is in some doubt; see the notes after the results.", "structure": {"cell": {"a": 7.139, "b": 11.801, "c": 4.487}, "sites": [["Fr", "2a", 0, 0, 0], ["Gd", "4j", 0, 0.3086, 0.5], ["F", "2c", 0.5, 0, 0.5], ["F", "4i", 0, 0.2989, 0], ["F", "8q", 0.1886, 0.1494, 0.5]], "relaxed_in": "r²SCAN", "starting_structure": "a guess, made by putting other elements into another crystal's structure, with its cell estimated from like compounds, by learned potentials and a fit to DFT's volumes"}, "values": {"sites": {"Gd": {"isomer_shift_mm_per_s": 0.59, "quadrupole_coupling_mm_per_s": 3.03, "Vzz_1e21_V_per_m2": 6.89, "asymmetry": 0.74, "Vzz_axis": "along c (towards a neighbouring F)"}}}, "ground_state": {"method": "r²SCAN", "program": "dft", "energy_above_hull_meV_per_atom": 0, "magnetic_order": "antiferromagnetic", "kind_of_order_is_decided_in_this_method": false}, "notes_on_the_results": {"notes": ["No hyperfine field is given, since in our tests at Eu and Gd its contact part was 3 to 8 times the whole measured field.", "The remaining notes are on the crystal's structure and ground state.", "The magnetic order is undecided, since the lowest states are too close to rank with confidence.", "The gap depends on the order: in r²SCAN and on the same k-points, another state, with a net moment of 14.0 μB per formula unit, has a gap that is 0.08 eV narrower."]}, "run_times": {"this_property": ["r²SCAN single point with electric field gradients (20 atoms, 128 k-points, spin-polarised): 34 s on 16 vCPUs (Intel Xeon)."]}}